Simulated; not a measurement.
{"formula": "TlAgPb2Cl6", "space_group": "R3", "property": "band gap", "method": {"name": "HSE06, without phonons or spin–orbit coupling, but for the values that name the coupling", "program": "dft", "known_error": "In our tests on 56 compounds of Tl, Pb or Bi, HSE06 without spin–orbit coupling missed the measured gap by 0.5 eV on average, and was usually too wide."}, "notes": ["HSE06's band edges were sought on its k-mesh, at points where the ground state's bands lie at or near their edges, and where its own levels pointed to a narrower gap. So a place that symmetry doesn't fix is usually taken from those bands, and is only rough.", "The change that spin–orbit coupling makes to the gap is from HSE06 made self-consistent with it.", "If this is a halide perovskite, its gap with the coupling is far too narrow: in our tests by 0.5 eV with germanium, and in static cubic cells by 1.1 to 2.1 with tin and 1.5 with lead.", "Coordinates of k are in the reciprocal axes of the conventional cell."], "structure": {"cell": {"a": 7.45, "c": 18.708}, "sites": [["Tl", "3a", 0, 0, 0], ["Ag", "3a", 0, 0, 0.4829], ["Pb", "3a", 0, 0, 0.2714], ["Pb", "3a", 0, 0, 0.7833], ["Cl", "9b", 0.0361, 0.3459, 0.5433], ["Cl", "9b", 0.0353, 0.6191, 0.0418]], "relaxed_in": "r²SCAN+rVV10", "starting_structure": "a calculated one from the Alexandria database"}, "values": {"band_gap_eV": 4.07, "gap_type": "indirect", "valence_top_at": "Γ", "conduction_bottom_at": "near k = (0.3, −0.18, 0.64)", "least_direct_gap_eV": 4.22, "least_direct_gap_at": "Γ", "band_gap_with_spin_orbit_eV": 3.16, "least_direct_gap_with_spin_orbit_eV": 3.21}, "ground_state": {"method": "r²SCAN+rVV10", "program": "dft", "energy_above_hull_meV_per_atom": 81, "band_gap_eV": 3.53, "band_gap_with_spin_orbit_eV": 2.64, "magnetic_order": "none"}, "run_times": {"this_property": ["HSE06 single point with band energies, 2 runs (10 atoms, 16 k-points): 11 s (bands at 3 k-points) and 16 s (bands at 5 k-points) on 16 vCPUs (AMD EPYC).", "HSE06+SOC single point with band energies (10 atoms, 16 k-points, bands at 3 k-points): 5.6 min on 16 vCPUs (Intel Xeon).", "Together these used 97 vCPU-minutes."]}}